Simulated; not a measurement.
{"material": "GaN with O on 6.25% of the anion sites and compensating vacancies on 2.08% of the cation sites, stress-free", "wanted": "its permittivity, stiffness and piezoelectric constants", "series": ["Wurtzites with 3 O on anion sites and 1 cation vacancy, in a cell of 48 formula units, stress-free: the host changes", "GaN with 3n O on anion sites and n cation vacancies, in a cell of 48 formula units, stress-free: the number n changes"], "method": "Plane-wave PAW DFT in our DFT code, at 0 K, in a neutral periodic cell of 48 formula units, Ga47N45O3, with a smooth cutoff centred at 570 eV (510 in HSE06). Structures were searched with the learned potential PET-MAD, and relaxed on the forces of r²SCAN+rVV10. Vacancies and guest anions are on the lowest sites that a search of the stress-free phase found. The cell's a and c are relaxed, and it keeps its hexagonal shape. Values in r²SCAN, PBEsol, LDA and HSE06 are each relaxed again in that functional, on its own lattice. Gaps are between the last filled and the first empty level on four k-points that include Γ, after a search for lower electronic states. Optical permittivities and Born charges are by perturbation theory, on k-points that our DFT code refines. The ions' harmonic response, the stiffness and the Berry phases are by finite differences on a shifted 2×2×2 k-mesh, and in HSE06 on those four points.", "definitions": "Permittivities are relative and at fixed strain, stiffnesses are at fixed field, and piezoelectric constants are the proper ones. All are those of one domain, with no part from moving walls, hopping defects or a change of phase. Axis 3 is c, from a cation to the anion that it bonds along c, and the tensors are averaged about it. d33f = e33/C33 and e31f = e31 − e33·C13/C33 are a clamped film's, kt² = e33²/(e33² + ε₀·ε33·C33), and the sound speed is the longitudinal one at open circuit. The effective polar frequency is that at which one vibration with all the Born charges' strength would give the ions' part of the permittivity. The shifts are means along axis 3, for a field or a strain along it, and linearity is tested only there. Coordinations are Hoppe's effective ones.", "known_errors": ["Mean errors of r²SCAN+rVV10 against measurements at room temperature, with marks that were set beforehand: undoped wurtzites' stiffness, 5% on 15 values (mark 10%); undoped wurtzites' piezoelectric constants, 17% on 6 values (mark 20%); undoped wurtzites' static permittivity, 8% on 5 values (mark 15%); d33 in wurtzite alloys other than AlScN, 57% on 4 values (mark 30%), which misses; their gain in d33, 37% on 6 changes with doping (mark 50%); wurtzites' optical permittivity, 12% on 11 values (mark 10%) and 37% on 5 changes with doping (mark 50%), which misses.", "For GaN alone, the sizes were off by these amounts: static permittivity +0 to +1% (2 values); stiffness −2 to +5% (5 values); optical permittivity +1% (1 value).", "Most alloys' measured values are films' or resonators', and laboratories differ by up to about half, so that error may not all be the method's. Strained films, GaN's piezoelectric constants and hosts other than AlN, GaN and ZnO weren't checked against measurements.", "Against denser k-meshes, in three alloys, the semilocal permittivities, stiffnesses and e33 moved by 0.2% at most, and the shears' e by under 2%.", "In 8 polar cells VASP, along our DFT code's patterns of shifts, differed on average by 12.6% in the ions' part of ε33, 1.2% in e33 and 0.3% in C33.", "In 12 nitride alloys, the standard deviation between two or three quasi-random arrangements was 0 to 8% in e33, 1 to 12% in d33f and 0 to 5% in ε33."], "phases": {"wurtzite": {"static_permittivity_33": {"r²SCAN+rVV10": 10.49, "r²SCAN": 10.58, "PBEsol": 11.17, "LDA": 10.68, "HSE06": 10.25}, "static_permittivity_11": {"r²SCAN+rVV10": 9.34, "r²SCAN": 9.4, "PBEsol": 9.91, "LDA": 9.52, "HSE06": 9.05}, "optical_permittivity_33": {"r²SCAN+rVV10": 5.39, "r²SCAN": 5.38, "PBEsol": 5.88, "LDA": 5.68, "HSE06": 5.07}, "optical_permittivity_11": {"r²SCAN+rVV10": 5.25, "r²SCAN": 5.24, "PBEsol": 5.7, "LDA": 5.52, "HSE06": 4.95}, "e33_C_per_m2": {"r²SCAN+rVV10": 0.77, "r²SCAN": 0.7, "PBEsol": 0.72, "LDA": 0.78, "HSE06": 0.74}, "e31_C_per_m2": {"r²SCAN+rVV10": -0.47, "r²SCAN": -0.44, "PBEsol": -0.46, "LDA": -0.5, "HSE06": -0.45}, "e15_C_per_m2": {"r²SCAN+rVV10": -0.33, "r²SCAN": -0.3, "PBEsol": -0.3, "LDA": -0.33, "HSE06": -0.3}, "d33_pm_per_V": {"r²SCAN+rVV10": 2.8, "r²SCAN": 2.6, "PBEsol": 2.8, "LDA": 2.8, "HSE06": 2.7}, "d31_pm_per_V": {"r²SCAN+rVV10": -1.5, "r²SCAN": -1.4, "PBEsol": -1.6, "LDA": -1.6, "HSE06": -1.5}, "d15_pm_per_V": {"r²SCAN+rVV10": -3.6, "r²SCAN": -3.2, "PBEsol": -3.5, "LDA": -3.7, "HSE06": -3.2}, "d33f_pm_per_V": {"r²SCAN+rVV10": 2.01, "r²SCAN": 1.87, "PBEsol": 2.0, "LDA": 2.03, "HSE06": 1.95}, "e31f_C_per_m2": {"r²SCAN+rVV10": -0.66, "r²SCAN": -0.61, "PBEsol": -0.64, "LDA": -0.69, "HSE06": -0.63}, "thickness_coupling_kt2_percent": {"r²SCAN+rVV10": 1.6, "r²SCAN": 1.4, "PBEsol": 1.4, "LDA": 1.7, "HSE06": 1.6}, "C33_GPa": {"r²SCAN+rVV10": 381, "r²SCAN": 377, "PBEsol": 359, "LDA": 384, "HSE06": 378}, "C11_GPa": {"r²SCAN+rVV10": 347, "r²SCAN": 345, "PBEsol": 327, "LDA": 348, "HSE06": 350}, "C12_GPa": {"r²SCAN+rVV10": 131, "r²SCAN": 127, "PBEsol": 122, "LDA": 132, "HSE06": 128}, "C13_GPa": {"r²SCAN+rVV10": 95, "r²SCAN": 92, "PBEsol": 89, "LDA": 97, "HSE06": 94}, "C44_GPa": {"r²SCAN+rVV10": 91, "r²SCAN": 92, "PBEsol": 86, "LDA": 91, "HSE06": 95}, "sound_speed_along_c_km_per_s": {"r²SCAN+rVV10": 7.99, "r²SCAN": 7.97, "PBEsol": 7.78, "LDA": 7.95, "HSE06": 7.99}, "gap_eV": {"r²SCAN+rVV10": 1.83, "r²SCAN": 1.8, "PBEsol": 1.34, "LDA": 1.56, "HSE06": 2.69}, "lattice_constants_A": {"r²SCAN+rVV10": [3.178, 5.166], "r²SCAN": [3.185, 5.178], "PBEsol": [3.184, 5.179], "LDA": [3.154, 5.133], "HSE06": [3.186, 5.171]}, "what_explains_them_in_r²SCAN+rVV10": {"c_over_a": 1.626, "mean_u": 0.3772, "least_and_most_buckling_of_a_column_A": [0.55, 0.64], "volume_per_cation_site_A3": 22.59, "density_g_per_cm3": 6.058, "by_element": {"Ga": {"coordination": 4.0, "bond_A": 1.939, "bader_charge_e": 1.68, "born_charge_11_33_e": [2.64, 2.76], "shift_against_N_pm_per_MV_per_cm": 0.24, "shift_against_N_pm_per_percent_of_strain": 0.79}, "N": {"coordination": 4.0, "bond_A": 1.941, "bader_charge_e": -1.67, "born_charge_11_33_e": [-2.61, -2.7]}, "O": {"coordination": 3.0, "bond_A": 1.897, "bader_charge_e": -1.33, "born_charge_11_33_e": [-2.15, -2.8], "shift_against_N_pm_per_MV_per_cm": -0.03, "shift_against_N_pm_per_percent_of_strain": -0.72}}, "vacancies'_and_guest_anions'_sites": [{"what": "cation vacancy", "bonded_sites": ["N", "O", "O", "O"]}, {"what": "O", "bonded_sites": ["Ga", "Ga", "Ga", "vacancy"], "nearest_vacancy_A": 1.9}, {"what": "O", "bonded_sites": ["Ga", "Ga", "Ga", "vacancy"], "nearest_vacancy_A": 1.9}, {"what": "O", "bonded_sites": ["Ga", "Ga", "Ga", "vacancy"], "nearest_vacancy_A": 1.9}], "effective_polar_frequency_11_33_per_cm": [553, 519], "ions'_part_of_the_permittivity_33": {"linear": 5.09, "between fields of ±1 MV/cm": 5.09}, "with_the_ions_clamped": {"e33_C_per_m2": -0.85, "C33_GPa": 451}, "ions'_part_of_e33_C_per_m2": {"linear": 1.61, "between strains of ±0.5%": 1.61}}}}, "changes": {"from": "GaN, stress-free", "the wurtzite phase's static permittivity along c": {"r²SCAN+rVV10": -0.05, "r²SCAN": -0.05, "PBEsol": -0.02, "LDA": -0.02, "HSE06": -0.03, "methods_agree_on_the_sign": "too close to tell"}, "the wurtzite phase's e33, in C/m²": {"r²SCAN+rVV10": -0.02, "r²SCAN": -0.03, "PBEsol": -0.03, "LDA": -0.03, "HSE06": -0.03, "methods_agree_on_the_sign": "yes"}, "the wurtzite phase's d33 with its plane clamped, in pm/V": {"r²SCAN+rVV10": 0.05, "r²SCAN": 0.05, "PBEsol": 0.04, "LDA": 0.05, "HSE06": 0.03, "methods_agree_on_the_sign": "too close to tell"}, "the wurtzite phase's thickness coupling kt², in %": {"r²SCAN+rVV10": 0.0, "r²SCAN": 0.0, "PBEsol": -0.1, "LDA": 0.0, "HSE06": 0.0, "methods_agree_on_the_sign": "too close to tell"}, "the wurtzite phase's C33, in GPa": {"r²SCAN+rVV10": -23, "r²SCAN": -22, "PBEsol": -23, "LDA": -25, "HSE06": -23, "methods_agree_on_the_sign": "yes"}}, "r²SCAN+rVV10_structure_of_the_wurtzite_phase": {"cell_A": [[9.533, 0.0, 0.0], [0.0, 11.008, 0.0], [0.0, 0.0, 10.333]], "fractional_positions": {"Ga": "0.0000 0.0002 0.0001; 0.1667 0.2496 0.0003; 0.0000 0.1664 0.2502; 0.1665 0.4167 0.2500; 0.0000 0.0000 0.5012; 0.1663 0.2502 0.5006; 0.0000 0.1664 0.7505; 0.1657 0.4169 0.7509; 0.0000 0.5005 0.0003; 0.1678 0.7507 0.9997; 0.0000 0.6671 0.2496; 0.1668 0.9170 0.2499; 0.0000 0.5002 0.4999; 0.1667 0.7501 0.4994; 0.0000 0.6681 0.7503; 0.1659 0.9165 0.7518; 0.3386 0.9974 0.9983; 0.5000 0.2486 0.9998; 0.3330 0.1666 0.2500; 0.5000 0.4165 0.2498; 0.3325 0.0005 0.4979; 0.5000 0.2500 0.4996; 0.3326 0.1682 0.7515; 0.5000 0.4155 0.7503; 0.3338 0.5000 0.0001; 0.5000 0.7552 0.9980; 0.3336 0.6665 0.2499; 0.5000 0.9166 0.2482; 0.3331 0.4996 0.5005; 0.5000 0.7490 0.4978; 0.3322 0.6649 0.7514; 0.6613 0.9974 0.9983; 0.8333 0.2496 0.0003; 0.6669 0.1666 0.2500; 0.8334 0.4167 0.2500; 0.6675 0.0005 0.4979; 0.8336 0.2502 0.5006; 0.6674 0.1682 0.7515; 0.8343 0.4169 0.7509; 0.6662 0.5000 0.0001; 0.8322 0.7507 0.9997; 0.6664 0.6665 0.2499; 0.8332 0.9170 0.2499; 0.6668 0.4996 0.5005; 0.8333 0.7501 0.4994; 0.6678 0.6649 0.7514; 0.8340 0.9165 0.7518", "N": "0.0000 0.9998 0.1886; 0.1665 0.2502 0.1888; 0.0000 0.1664 0.4390; 0.1665 0.4167 0.4386; 0.0000 0.9994 0.6894; 0.1659 0.2509 0.6890; 0.0000 0.1668 0.9388; 0.1665 0.4168 0.9391; 0.0000 0.5004 0.1888; 0.1669 0.7501 0.1883; 0.0000 0.6669 0.4387; 0.1664 0.9165 0.4392; 0.0000 0.5018 0.6886; 0.1694 0.7514 0.6882; 0.0000 0.6675 0.9384; 0.1672 0.9175 0.9382; 0.3322 0.0006 0.1909; 0.5000 0.2499 0.1885; 0.3333 0.1671 0.4393; 0.5000 0.4167 0.4388; 0.5000 0.2469 0.6882; 0.3327 0.1660 0.9380; 0.5000 0.4157 0.9385; 0.3332 0.4998 0.1886; 0.5000 0.7488 0.1908; 0.3329 0.6664 0.4393; 0.5000 0.9166 0.4436; 0.3329 0.4985 0.6890; 0.3343 0.6664 0.9379; 0.5000 0.9166 0.9457; 0.6677 0.0006 0.1909; 0.8335 0.2502 0.1888; 0.6667 0.1671 0.4393; 0.8335 0.4167 0.4386; 0.8341 0.2509 0.6890; 0.6673 0.1660 0.9380; 0.8335 0.4168 0.9391; 0.6667 0.4998 0.1886; 0.8331 0.7501 0.1883; 0.6671 0.6664 0.4393; 0.8336 0.9165 0.4392; 0.6671 0.4985 0.6890; 0.8306 0.7514 0.6882; 0.6657 0.6664 0.9379; 0.8328 0.9175 0.9382", "O": "0.3134 0.0104 0.6807; 0.5000 0.7290 0.6806; 0.6865 0.0104 0.6807"}}, "run_times": ["one phase's search with PET-MAD, and its r²SCAN+rVV10 relaxations in our DFT code, 2 runs (95 atoms): 507 to 1,311 s each on 8 vCPUs (AMD EPYC).", "r²SCAN+rVV10 relaxations and responses to fields and strains, for 1 phase, in our DFT code (95 atoms): 118 s on one H200.", "the phases relaxed again in r²SCAN, in our DFT code, with steps from PET-MAD (95 atoms): 79 s on 8 vCPUs (AMD EPYC).", "r²SCAN relaxations and responses to fields and strains, for 1 phase, in our DFT code (95 atoms): 89 s on one H200.", "the phases relaxed again in PBEsol, in our DFT code, with steps from PET-MAD (95 atoms): 45 s on 8 vCPUs (AMD EPYC).", "PBEsol relaxations and responses to fields and strains, for 1 phase, in our DFT code (95 atoms): 63 s on one H200.", "the phases relaxed again in LDA, in our DFT code, with steps from PET-MAD (95 atoms): 44 s on 8 vCPUs (AMD EPYC).", "LDA relaxations and responses to fields and strains, for 1 phase, in our DFT code (95 atoms): 62 s on one H200.", "HSE06 relaxations and responses to fields and strains, for 1 phase, in our DFT code (95 atoms): 207 s on one H200."]}